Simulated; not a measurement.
{"formula": "Mg2Au3Zn", "space_group": "P4/mmm", "property": "surface energy and work function", "of": {"face": "(1 0 0)", "termination": "half a plane of Au, with Mg2Zn at 1.62 Å beneath it as cut"}, "method": {"name": "r²SCAN on a slab", "program": "dft", "known_error": "In our r²SCAN tests, work functions were 0.2 eV too low on average and up to 0.7 (37 faces of 16 crystals), and five elements' mean surface energies within 21% of measurement; compounds' are untested."}, "notes": ["The surface stress is rough: in our test on one face of a metal, it went from 0.8 to 1.9 N/m with the mesh and the thickness.", "The cut leaves half of one plane on each side, and a face that ends in a whole plane can have very different values.", "The cut breaks 25.6 Mg–Au (2.82 to 2.83 Å), 19.2 Au–Au (3.23 Å), 12.8 Au–Zn (2.74 Å) and 6.4 Mg–Mg (3.23 Å) bonds per nm², for the two new faces together.", "The slab is bare and stoichiometric. A learned potential (PET-OMat) chose its cut and starting positions, from which r²SCAN relaxed it. A reconstruction may have been missed, and no other thickness was tried.", "The values leave out spin–orbit coupling."], "structure": {"cell": {"a": 3.234, "c": 9.658}, "sites": [["Mg", "2g", 0, 0, 0.1722], ["Au", "1c", 0.5, 0.5, 0], ["Au", "2h", 0.5, 0.5, 0.3436], ["Zn", "1b", 0, 0, 0.5]], "relaxed_in": "r²SCAN", "starting_structure": "a calculated one from the Alexandria database", "slab": {"atoms": 60, "thickness_A": 16.2, "surface_cell": {"a": 6.47, "b": 9.66, "gamma": 90.0}}}, "values": {"surface_energy_J_per_m2": 1.21, "work_function_eV": 4.46, "tensile_surface_stress_averaged_over_directions_N_per_m": 1.1, "outer_atoms_move_out_from_slab_middle_A": {"Au": -0.12}}, "ground_state": {"method": "r²SCAN", "program": "dft", "energy_above_hull_meV_per_atom": 3, "magnetic_order": "none"}, "notes_on_the_results": {"notes": ["Another cut of this face gives 1.24 J/m², as the mean of its two sides.", "Another cut of this face gives 1.22 J/m²."]}, "run_times": {"this_property": ["The learned potential PET-OMat, first guess at the structure, which DFT may not use (6 atoms): 8 s on 4 vCPUs (AMD EPYC).", "The learned potential PET-OMat, screening and relaxations of candidate slabs, 3 runs (at most 112 atoms): from 25 s (1 face) to 4.5 min (14 faces) on 16 vCPUs (AMD EPYC), summing to 5.8 min.", "r²SCAN relaxation in a fixed cell, 6 runs (cell with vacuum): from 10 s (24 atoms, 64 k-points, 4 steps) to 1.7 min (60 atoms, 24 k-points, 6 steps) on 16 vCPUs, summing to 6.2 min.", "r²SCAN single point, 7 runs: from 21 s (12 atoms, 1,008 k-points) to 3.0 min (60 atoms, 54 k-points, cell with vacuum) on 16 vCPUs (Intel Xeon), summing to 8.7 min.", "r²SCAN single point, 4 runs: from 27 s (6 atoms, 2,023 k-points) to 85 s (6 atoms, 2,088 k-points) on 4 vCPUs (Intel Xeon), summing to 3.7 min.", "Together these used 5.8 vCPU-hours.", "These runs were for 6 cuts of its faces together."]}}